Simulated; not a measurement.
{"molecule": "SnF4(NH3)", "what": "The cross section and rate for the ionisation of amminetetrafluorotin by electrons, with its polarisability, in the gas", "formula": "H3F4NSn", "ligands": {"NH3": "ammine"}, "about": "Each species is calculated as one molecule in vacuum, in its lowest form found. Molecules are chosen to fill series, and some have never been made.", "series": ["The ions of MF4(NH3), in the gas", "The ions of SnF4L (L neutral), in the gas"], "method": {"structure": "The lowest form found of the neutral, a singlet, from starts that the learned potential OrbMol-v2 proposed. It was relaxed in ωB97X-D3(BJ), in PySCF.", "cross_section": "The binary-encounter-Bethe (BEB) model of Kim and Rudd (Phys. Rev. A 50, 3954), a formula with no fitted constant, on the binding and kinetic energies of Hartree–Fock orbitals from PySCF 2.15.1. Those are in def2-TZVP. The level with the largest share (94%) of the orbital that ωB97X-D3(BJ)'s ion lacks is moved to ωB97M-V's vertical ionisation energy, as is any that lies above that, and the others keep Hartree–Fock's energies, which are often too deep. The rates depend strongly on those levels, so they're rougher than the peak. It's the total over all the ions that a collision gives, but leaves out excitation followed by autoionisation. Orbitals of like energies are listed together. Atoms beyond Ne have that basis uncontracted, and SBKJC core potentials, after Huo and Kim (Chem. Phys. Lett. 319, 576). Ionisation from those cores is left out.", "on_G₀W₀'s_levels": "The same sum, on ωB97X-D3(BJ)'s orbitals in that basis, with their binding energies from PySCF's G₀W₀ (density-fitted, by analytic continuation), and with no level moved. Each estimates a band of the photoelectron spectrum, without spin–orbit coupling, though beyond about 20 eV a real band often breaks up into satellites. Levels that DFT puts deeper than 40 eV only keep DFT's energies, and are marked so. A level's make-up is Löwdin's, in the free atoms' orbitals.", "dipole_and_polarisability": "ωB97M-V without its VV10 term, in PySCF, with all electrons in x2c-TZVPPall and diffuse functions. The polarisability is the electronic part alone, from the dipole in small static fields."}, "checks_against_measurements": ["On 13 measured peak cross sections of main-group molecules (etchants, CO2 and halides of Si, Ga, Ge and Sn), BEB on Hartree–Fock's levels is off by a mean of 1.54 Å² (20.6%), and it misses the limits that were set beforehand (20% in values, 50% in their differences, and 85% of those with the right sign). Its mean signed error is -9.8%, and its largest is 3.71 Å². Its differences between related molecules are 38% off, and 10 of the 11 that are clearly not zero have the right sign. On those 13, BEB on G₀W₀'s levels is off by 22.7%, and misses the limits too. On 7 more (alcohols, oxides of nitrogen and C2H2), which are too few to judge, the two are off by 12.5% and 20.6%, or 16.1% and 19.5% with a rough value for SiMe4.", "The rates, and the cross sections away from the peak, aren't checked.", "On 240 measured photoelectron bands up to 20 eV, of 50 small closed-shell molecules with no metal (matched in order), G₀W₀ is off by a mean of 0.24 eV (1.6%) and at most 1.0 eV, which passes the limit of 3% that was set beforehand. On 58 measured first bands of closed shells, many with heavy atoms, G₀W₀ is off by a mean of 0.15 eV (1.3%) and at most 0.5 eV, which passes the limit of 3% that was set beforehand. Radicals' aren't checked.", "On 16 measured polarisabilities (of hydrides, halides, three metallocenes and OsO4), ωB97M-V is off by a mean of 0.31 Å³ (3.6%), which passes the limit of 6% that was set beforehand, as do its trends. It had no case like this one, so this counts as unchecked."], "vertical_ionisation_energy_eV": {"ωB97M-V": 13.29, "PBE0-D3(BJ)": 12.87, "r²SCAN-D4": 12.31, "B2GP-PLYP-D3(BJ)": 13.37, "CCSD(T)": 13.54}, "Hartree–Fock_orbitals_[binding_eV,kinetic_eV,electrons]": [[15.2, 60.7, 2, "moved to the ionisation energy"], [16.3, 84.2, 6], [17.0, 82.1, 10], [18.1, 73.7, 4], [18.3, 66.1, 2], [20.5, 37.5, 4], [20.7, 57.2, 2], [34.4, 49.8, 2], [41.6, 105.1, 6], [42.2, 100.7, 2], [426.3, 601.8, 2], [714.7, 1013.4, 8]], "BEB_cross_section_Å²": {"15 eV": 0.0771, "20 eV": 0.965, "30 eV": 3.86, "50 eV": 7.04, "70 eV": 8.38, "100 eV": 8.98, "200 eV": 8.17, "500 eV": 5.35, "1000 eV": 3.39}, "its_peak": {"eV": 110, "Å²": 9.01}, "BEB_rate_coefficient_for_Maxwellian_electrons_m³_per_s": {"kT = 2 eV": {"value": 1.9e-17, "with_the_methods'_highest_and_lowest_ionisation_energies": [1.8e-17, 2.7e-17]}, "kT = 3 eV": {"value": 3.4e-16, "with_the_methods'_highest_and_lowest_ionisation_energies": [3.3e-16, 4e-16]}, "kT = 5 eV": {"value": 4.2e-15, "with_the_methods'_highest_and_lowest_ionisation_energies": [4.1e-15, 4.6e-15]}, "kT = 10 eV": {"value": 3.6e-14, "with_the_methods'_highest_and_lowest_ionisation_energies": [3.6e-14, 3.7e-14]}}, "on_G₀W₀'s_levels": {"G₀W₀_levels_[binding_eV,kinetic_eV,electrons,make-up]": [[13.9, 70.1, 2, "51% F 2p, 43% N 2p"], [14.2, 86.1, 4, "99% F 2p"], [14.6, 85.4, 4, "99% F 2p"], [14.9, 82.6, 8, "98% F 2p"], [16.1, 74.3, 4, "89% F 2p"], [16.4, 60.2, 2, "60% F 2p, 27% N 2p"], [18.8, 53.7, 2, "54% F 2p, 23% Sn 5s"], [19.6, 37.7, 4, "66% N 2p, 29% H 1s"], [30.6, 51.0, 2, "61% N 2s, 33% H 1s"], [35.6, 106.1, 6, "91% F 2s"], [36.2, 99.5, 2, "88% F 2s"], [394.8, 601.4, 2, "100% N 1s", "DFT's"], [672.9, 1012.9, 8, "100% F 1s", "DFT's"]], "BEB_cross_section_Å²": {"15 eV": 0.124, "20 eV": 1.82, "30 eV": 5.18, "50 eV": 8.72, "70 eV": 10.1, "100 eV": 10.6, "200 eV": 9.5, "500 eV": 6.14, "1000 eV": 3.87}, "its_peak": {"eV": 104, "Å²": 10.7}, "BEB_rate_coefficient_for_Maxwellian_electrons_m³_per_s": {"kT = 2 eV": 3.9e-17, "kT = 3 eV": 6.1e-16, "kT = 5 eV": 6.6e-15, "kT = 10 eV": 4.9e-14}, "agreement": "Its first level, at 13.87 eV, is 4% above ωB97M-V's vertical ionisation energy. Its peak is 18% above that on Hartree–Fock's levels, and its rate at kT = 3 eV is 81% above theirs."}, "in_ωB97M-V": {"dipole_moment_D": 6.68, "mean_polarisability_Å³": 6.79}, "atoms_in_ωB97X-D3(BJ)_Å": "Sn 0.000 0.000 0.000; F 1.122 -1.337 -0.778; F -0.482 1.504 -1.076; F -1.645 -0.937 -0.107; F 0.053 0.226 1.897; N 1.957 1.117 0.132; H 1.897 1.973 -0.411; H 2.704 0.535 -0.235; H 2.151 1.344 1.103", "run_times": ["ωB97X-D3(BJ) relaxations of a neutral species, with its vibrations, and its single points in four functionals and with spin–orbit coupling, and its ions at that structure, its Hartree–Fock orbitals and its dipole in small fields, in PySCF (9 atoms): 468 s on 8 vCPUs (AMD EPYC).", "ωB97X-D3(BJ) single points of a neutral and its cation, with the neutral's Hartree–Fock orbitals and G0W0 levels, in PySCF (9 atoms): 61 s on 4 vCPUs (Intel Xeon)."]}